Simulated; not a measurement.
{"formula": "YRh4B4", "space_group": "P4_2/n", "property": "plasma frequency and Fermi velocity", "method": {"name": "r²SCAN", "program": "The DFT code and BoltzTraP2 26.3.1", "known_error": "In our tests on 28 metals, its plasma frequencies missed the measured ones by 13% in the median and were mostly too high, most of all in the magnets Fe and FeSn, at 1.7 and 2.6 times the measured."}, "notes": ["BoltzTraP2 interpolated the bands from 946 irreducible k-points. The sums over the Fermi surface are at 300 K, without spin–orbit coupling. The plasma frequency is Drude's, unscreened. All electrons are taken to have one mean free path λ, which isn't calculated. Correlations that make electrons heavier are left out."], "values": {"plasma_frequency_eV": 2.32, "rms_fermi_velocity_1e5_m_per_s": 3.27, "resistivity_times_mean_free_path_1e-16_ohm_m2": 31.7, "lowest_plasma_frequency_eV": 1.88, "highest_plasma_frequency_eV": 3.0, "resistivity_times_mean_free_path_along_best_axis_1e-16_ohm_m2": 20.1, "resistivity_times_mean_free_path_along_worst_axis_1e-16_ohm_m2": 44.6}, "structure": {"origin_choice": 2, "cell": {"a": 7.457, "c": 4.003}, "sites": [["Y", "2a", 0.25, 0.25, 0.25], ["Rh", "8g", 0.0938, 0.6386, 0.1387], ["B", "8g", 0.0381, 0.9116, 0.1408]], "relaxed_in": "r²SCAN", "starting_structure": "a calculated one from the Alexandria database"}, "ground_state": {"method": "r²SCAN", "program": "dft", "energy_above_hull_meV_per_atom": 6, "magnetic_order": "none"}, "notes_on_the_results": {"notes": ["The plasma frequency is 1.88 eV in the ab plane and 3.00 along c, with a root mean square of 2.32. On their own k-mesh, these sums have 0.24 states per eV and atom at the Fermi level.", "The resistivity times λ is 44.6 × 10⁻¹⁶ Ω m² in the ab plane and 20.1 along c, with a harmonic mean of 31.7."]}, "run_times": {"this_property": ["r²SCAN single point with band energies, 7 runs (18 atoms, 192 k-points): from 13 s (bands at 56 k-points) to 71 s (bands at 946 k-points) on 16 vCPUs (Intel Xeon), summing to 3.8 min.", "BoltzTraP2, band interpolation and Boltzmann transport, 4 runs (18 atoms, 6 bands): from 2 s (56 irreducible k-points) to 5 s (946 irreducible k-points) on 4 vCPUs (Intel Xeon), summing to 12 s.", "Together these used 62 vCPU-minutes."]}}